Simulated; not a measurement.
{"formula": "Sc2RuPt", "space_group": "P4/mmm", "property": "relaxed structure and formation energy", "method": {"name": "r²SCAN", "program": "our DFT code", "known_error": "On alloys and other crystals with few anions or none in our tests, it missed measured formation enthalpies by 0.05 eV per atom and volumes by 1.5% on average. Its competing phases and elements may have used any of our builds. Put on one zero, their energies agreed within 0.13 meV per atom in nine of ten, but about one magnetic run in fifty ended in another state."}, "notes": ["A learned potential took the relaxation's first steps, and DFT finished it. No distortion of lower symmetry was looked for, except any that an order of spins or orbitals brings, so the crystal may be unstable against one.", "The values with spin–orbit coupling rest on a further run, with no atom moved. All the others leave it out. In our tests on six compounds, our DFT code and VASP differed by 0.01 eV per atom on average in the coupling's effect on the formation energy.", "The hull is built from a list of measured and predicted phases of these elements, in the same method. Most of those were relaxed by a learned potential and then loosely by DFT, which in a few left the potential's cell as it was.", "In our tests the cohesive energies of 22 transition metals missed by 0.4 eV per atom on average, and a compound carries its elements' errors in proportion.", "The states at the Fermi level are averaged over about 0.1 eV.", "The formation energy is relative to hcp Sc (ferromagnetic in r²SCAN, unlike the real metal; the moments lower that metal by about 40 meV per Sc atom), hcp Ru and fcc Pt."], "structure": {"cell": {"a": 4.512, "c": 3.308}, "sites": [["Sc", "2e", 0, 0.5, 0.5], ["Ru", "1a", 0, 0, 0], ["Pt", "1c", 0.5, 0.5, 0]], "relaxed_in": "r²SCAN", "before_relaxation": {"source": "a calculated one from the Open Quantum Materials Database", "space_group": "P4/mmm", "cell": {"a": 4.52, "c": 3.321}, "sites": [["Sc", "2e", 0, 0.5, 0.5], ["Ru", "1a", 0, 0, 0], ["Pt", "1c", 0.5, 0.5, 0]]}}, "values": {"formation_energy_eV_per_atom": -1.031, "energy_above_hull_meV_per_atom": 11, "cohesive_energy_eV_per_atom": 6.04, "band_gap_eV": 0.0, "states_at_fermi_level_per_eV_per_atom": 0.25, "unenhanced_sommerfeld_coefficient_mJ_per_K2_per_mol_of_atoms": 0.58, "density_g_per_cm3": 9.52, "volume_Å3_per_atom": 16.84, "magnetic_order": "none", "formation_energy_with_spin_orbit_eV_per_atom": -1.02, "band_gap_with_spin_orbit_eV": 0.0, "states_at_fermi_level_with_spin_orbit_per_eV_per_atom": 0.25, "dimensions_of_bonding": 3, "is_polar": false, "nearest_neighbours_Å": {"Sc–Pt": 2.8, "Sc–Ru": 2.8}, "neighbours": {"Sc": "4 Ru at 2.80 Å, 4 Pt at 2.80 Å and 6 Sc (4 at 3.19 and 2 at 3.31 Å)", "Ru": "8 Sc at 2.80 Å and 4 Pt at 3.19 Å", "Pt": "8 Sc at 2.80 Å and 4 Ru at 3.19 Å"}, "shortest_distances_of_other_pairs_Å": {"Ru–Ru": 3.31, "Pt–Pt": 3.31}, "lowest_mixture_of_other_formulas": [{"formula": "Sc3RuPt2", "space_group": "P4/mmm", "share_of_atoms": 0.5, "formation_energy_eV_per_atom": -1.127, "structure_is_from": "Alexandria"}, {"formula": "Sc3Ru2Pt", "space_group": "P-3m1", "share_of_atoms": 0.5, "formation_energy_eV_per_atom": -0.902, "structure_is_by_analogy": true}], "energy_above_that_mixture_meV_per_atom": -16}, "notes_on_the_results": {"notes": ["The crystal lies 11 meV per atom above another structure of this formula, one from Alexandria in space group P4/mmm too but with its atoms arranged differently. That structure has a formation energy of −1.041 eV per atom and 16.9 Å³ per atom, and is listed with 4 atoms in its primitive cell. On its own mesh of k-points, that structure's gap is zero in r²SCAN.", "The relaxed crystal is itself among the listed phases, one from OQMD.", "No lower state came from starting with parallel spins.", "Its electrons could fill whole bands, but these overlap the next by at least 1.70 eV."]}, "run_times": {"relaxation_and_ground_state": ["The learned potential PET-MAD, first guess at the structure, which DFT may not use (4 atoms): 15 s on 4 vCPUs (AMD EPYC).", "Our DFT code, r²SCAN single point, 4 runs (4 atoms): from 6 s (448 k-points, light settings) to 8 s (448 k-points, spin-polarised, light settings) on 4 vCPUs (Intel Xeon), summing to 29 s.", "Our DFT code, r²SCAN relaxation (4 atoms, 588 k-points, 4 steps): 8 s on 4 vCPUs (Intel Xeon).", "Our DFT code, r²SCAN relaxation (4 atoms, 3,146 k-points, 4 steps): 6 s on 16 vCPUs (AMD EPYC).", "Our DFT code, r²SCAN single point with band energies (4 atoms, 648 k-points, bands at 312 k-points): 11 s on 4 vCPUs (Intel Xeon).", "Our DFT code, r²SCAN single point with density of states (4 atoms, 2,873 k-points): 19 s on 4 vCPUs (Intel Xeon).", "Our DFT code, r²SCAN+SOC single point with density of states (4 atoms, 2,873 k-points): 16 s on 16 vCPUs (Intel Xeon).", "Together these used 11 vCPU-minutes."]}}